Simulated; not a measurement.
{"formula": "MoSeS", "space_group": "P-3m1", "property": "Seebeck coefficient against doping and temperature", "of": {"carriers": "electrons"}, "method": {"name": "Boltzmann equation at a constant relaxation time, on r²SCAN's bands with spin–orbit coupling and without rVV10", "program": "The DFT code and BoltzTraP2 26.3.1", "known_error": "In our tests on 18 doped crystals with gaps under 1 eV in r²SCAN, it missed 76 measured coefficients by 24 μV/K in the median, and nine in ten by under 100. Our checks add no k-points between the lines that a note describes, so a value can occasionally be off by several times what they show, above all where many bands cross near an edge, as in a supercell."}, "notes": ["Each mass is that of one parabolic band with as many electrons and the same conductivity or Seebeck coefficient. Those are of the electrons alone, and count the undoped crystal's own among them.", "The values without an axis are for grains of all orientations side by side.", "While one sign of carrier conducts, the coefficient depends on how the relaxation time changes with energy, and not on its length. The second set of values has scattering in proportion to the density of states, which in doped crystals missed measurements by more, nearly always falling short, and sometimes had the wrong sign.", "Doping only moves the Fermi level in the static crystal's bands, which is crude at 10²¹ per cm³. Phonon drag and polarons are left out, and whether the crystal can be so doped or so heated isn't calculated."], "caution": "Some of these results are doubtful; see the notes after them.", "values": {"net_doping_per_cm3": [1e+18, 1e+19, 1e+20, 1e+21], "seebeck_coefficient_microvolt_per_K": {"300 K": [-647, -449, -259, -101], "600 K": [-739, -544, -347, -160], "900 K": [-307, -564, -389, -196]}, "seebeck_coefficient_with_scattering_by_density_of_states_microvolt_per_K": {"300 K": [-566, -369, -184, -60], "600 K": [-659, -477, -282, -110], "900 K": [321, -389, -334, -149]}, "seebeck_coefficient_by_axis_microvolt_per_K": {"a": {"300 K": [-656, -458, -267, -102], "600 K": [-743, -549, -352, -164], "900 K": [-229, -562, -394, -200]}, "c": {"300 K": [-627, -430, -241, -95], "600 K": [-728, -531, -334, -152], "900 K": [-629, -569, -376, -183]}}, "conductivity_over_relaxation_time_1e18_per_ohm_m_s": {"300 K": [0.036, 0.36, 3.5, 32], "600 K": [0.031, 0.31, 3.0, 28], "900 K": [0.072, 0.26, 2.5, 23]}, "conductivity_over_relaxation_time_by_axis_1e18_per_ohm_m_s": {"a": {"300 K": [0.037, 0.37, 3.7, 35], "600 K": [0.033, 0.33, 3.3, 31], "900 K": [0.087, 0.29, 2.8, 26]}, "c": {"300 K": [0.035, 0.34, 3.3, 25], "600 K": [0.026, 0.26, 2.5, 22], "900 K": [0.042, 0.21, 2.0, 18]}}, "undoped_seebeck_coefficient_microvolt_per_K": {"600 K": -179, "900 K": -105}, "undoped_seebeck_coefficient_with_scattering_by_density_of_states_microvolt_per_K": {"600 K": 537, "900 K": 421}, "undoped_seebeck_coefficient_by_axis_microvolt_per_K": {"a": {"600 K": -58, "900 K": -16}, "c": {"600 K": -708, "900 K": -580}}, "undoped_conductivity_over_relaxation_time_1e18_per_ohm_m_s": {"600 K": 0.0023, "900 K": 0.066}, "undoped_conductivity_over_relaxation_time_by_axis_1e18_per_ohm_m_s": {"a": {"600 K": 0.0029, "900 K": 0.084}, "c": {"600 K": 0.0013, "900 K": 0.031}}, "undoped_carriers_of_each_sign_per_cm3": {"600 K": 4.2e+16, "900 K": 1.3e+18}, "fermi_level_above_the_conduction_band_bottom_eV": {"300 K": [-0.12, -0.06, 0.0, 0.1], "600 K": [-0.31, -0.2, -0.07, 0.07], "900 K": [-0.48, -0.35, -0.17, 0.03]}, "conductivity_mass_in_electron_masses": {"300 K": [0.78, 0.78, 0.79, 0.89], "600 K": [0.92, 0.92, 0.93, 1.0], "900 K": [1.1, 1.1, 1.1, 1.2]}, "seebeck_mass_in_electron_masses": {"300 K": [3.3, 3.3, 3.4, 3.6], "600 K": [3.4, 3.4, 3.4, 3.4], "900 K": [3.2, 3.2, 3.2, 3.1]}, "highest_power_factor_over_relaxation_time_1e10_W_per_m_K2_s": {"300 K": 35, "600 K": 71, "900 K": 90}, "doping_at_that_power_factor_per_cm3": {"300 K": 5e+20, "600 K": 9e+20, "900 K": 1e+21}, "seebeck_coefficient_at_that_power_factor_microvolt_per_K": {"300 K": -138, "600 K": -166, "900 K": -196}, "gap_of_these_bands_eV": 0.87}, "structure": {"cell": {"a": 3.241, "c": 12.871}, "sites": [["Mo", "2c", 0, 0, 0.2375], ["Se", "2d", "1/3", "2/3", 0.3688], ["S", "2d", "1/3", "2/3", 0.1193]], "relaxed_in": "r²SCAN+rVV10", "starting_structure": "a calculated one from the Materials Project"}, "ground_state": {"method": "r²SCAN+rVV10", "program": "dft", "energy_above_hull_meV_per_atom": 16, "magnetic_order": "none"}, "notes_on_the_results": {"notes": ["The undoped crystal's own electrons and holes change the coefficient by 10 μV/K or more up to 10¹⁹ per cm³ at 900 K, and the second set's often at heavier doping and lower temperature too. Those values hang on the gap, and on giving electrons and holes the same relaxation time. r²SCAN usually makes a gap too narrow. HSE06 gives these bands a gap of 1.29 eV.", "The bands have a gap of 0.87 eV, against a gap of 0.87 eV without spin–orbit coupling.", "The sums count the calculated bands' states within 1.2 eV of the band edges, with BoltzTraP2's limit on the Fermi function's argument (fd._FD_XMAX) set to 60. For the second set, our script finds the mean squared velocity at each energy in bins of 0.005 meV, on up to eight randomly shifted k-meshes.", "BoltzTraP2 interpolated the bands from 454 k-points that symmetry leaves distinct, and misses further points near the edges by about 1 meV. The crystal's lattice planes lie up to 12.9 Å apart, so each k-point near a band edge was put on a line of 12 across the zone, at right angles to those planes. As a check, the sums were repeated with lines of half as many, and with a Fourier series that is smoother from one line to the next, each time with other random shifts. That changes the given tables of Seebeck coefficients and conductivities by 3% or less, with a coefficient's size taken as at least 86 μV/K and at most 500.", "The undoped values hang on the gap, and the coefficient above all on the assumption that electrons and holes have the same relaxation time. At 600 and 900 K the two sets disagree even in its sign, so the bands alone don't settle it. At 600 K they hold only for a perfect crystal, since a real one's defects can outnumber so few carriers. At 300 K so few carriers cross the gap that they aren't given.", "The highest power factor is sought among the dopings of 10¹⁷ to 10²¹ per cm³ that give the coefficient the carriers' own sign, and leave the Fermi level within 0.5 eV of the gap. At 900 K it is still rising at one of those limits.", "The remaining notes are on the crystal's structure and ground state.", "At its size, the gap in r²SCAN+rVV10 is typically 20 to 40% too narrow, by our tests, and can be under half the real one."]}, "run_times": {"this_property": ["r²SCAN single point, 2 runs (6 atoms): 4 s (98 k-points) and 16 s (432 k-points) on 4 vCPUs.", "r²SCAN single point with band energies, 3 runs (6 atoms, 225 k-points): from 3 s (bands at 21 k-points) to 8 s (bands at 31 k-points) on 4 vCPUs, summing to 19 s.", "r²SCAN+SOC single point with band energies, 4 runs (6 atoms, 225 k-points): from 21 s (bands at 50 k-points) to 51 s (bands at 148 k-points) on 4 vCPUs, summing to 2.3 min.", "BoltzTraP2, band interpolation and Boltzmann transport, 3 runs (6 atoms, 7 bands): from 12 s to 17 s (both of those: 454 irreducible k-points) on 4 vCPUs (Intel Xeon), summing to 42 s.", "Together these used 14 vCPU-minutes."]}}